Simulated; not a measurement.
{"material": "amorphous SiO₂/largely crystalline HfO₂ with an oxide layer of 75% Po and 25% La", "family": "dipole layers between amorphous silica and largely crystalline hafnia", "design": {"dopant": "La", "codopant": "Po", "share": 75}, "added_cations_1e14_per_cm2": {"La": 1.81, "Po": 5.44}, "method": "Learned potentials made this structure. NEP89 quenched the two films, and PET-MAD relaxed them, and then, with every mass set to 25 u, melted the middle of the stack at 5000 K, held it at 3200 K for 4.5 ps, cooled it to 1400 K in 9 ps and then to 100 K, and relaxed it. r²SCAN at 500 eV (PAW, Γ point, dipole correction) then relaxed it for up to 12 steps, towards 0.12 eV/Å. Atoms tagged 0 stayed where the potentials put them, and those tagged 2 moved as one body. The undoped stacks' and crystalline oxides' values were calculated beforehand in the DFT code, with the same PAW files. A threshold shift is the vacuum step of a blank, which is the same stack with a layer of HfO₂, less this stack's.", "check_against_measurements": "This method missed its check: for six elements, differences between mean shifts were 0.32 V off, where 0.25 was allowed and predicting no change gives 0.44. That supports a large change's direction, and not its size. The other quantities are unchecked. No measured shift was compared for Po.", "limits": "There is no silicon channel, gate metal or fixed charge, and the layer was put at the interface by hand. The potentials have no explicit long-range electrostatics. PET-MAD's energies favour large dipoles more than r²SCAN's do, so it probably exaggerates differences between layers. The slab's free faces can set its gap. The melt's height is fixed by an assumed volume for each oxide, which the added thickness mostly repeats.", "note": "This is one small glass. Its step scatters from glass to glass by 0.6 to 1.2 V, depending on the layer, so only the mean of many is a prediction. A state's shares are as the DFT code divides it among the atoms, and another division would give other shares.", "zero_of_the_shifts": "The blank only adds HfO₂ to HfO₂, which should shift nothing, yet its vacuum step lies 0.26 ± 0.05 V from that of the stack with no layer, for an unknown cause. So the zero of these shifts is unsure by about that much, and those from the blank were mostly more negative than the measured ones.", "threshold_shift_of_all_cells_V": {"mean": -0.697, "standard_error": 0.066, "cells": 127, "mean_from_the_stack_with_no_layer": -0.438}, "r2SCAN": {"vacuum_step_hafnia_less_silica_eV": -0.809, "slab_gap_eV": 3.45, "highest_filled_state_shares": {"Si": 0.01, "O": 0.87, "Hf": 0.02, "Po": 0.1, "La": 0.01}, "lowest_empty_state_shares": {"Si": 0.02, "O": 0.47, "Hf": 0.01, "Po": 0.49, "La": 0.02}, "threshold_shift_V": -1.103, "largest_force_left_eV_per_angstrom": 0.051, "dopants": {"La": {"effective_coordination_number": 6.44, "oxygen_bond_angstrom": 2.49, "share_of_its_oxygens_on_Si": 0.36, "share_of_its_oxygens_on_Hf": 0.36}, "Po": {"effective_coordination_number": 3.57, "oxygen_bond_angstrom": 2.077, "share_of_its_oxygens_on_Si": 0.4, "share_of_its_oxygens_on_Hf": 0.3}}, "Si_O_Si_bridges": 42, "oxygens_on_one_Si": 12, "O_O_bonds": 0}, "structure_from_the_learned_potentials": {"cell_angstrom": [10.5, 10.5, 30.0], "elements": "Si Si O O O O Si Si O Si Si Si O O Si O O O O O Si Si Si O Si Si O O Si Si O Si O O O O O Si Si O O O O O O O O O O O Si O Si O O O Si O O O Si O O O O O O O O Si Si O O O O O O O O Hf Hf O Hf Hf O O Hf O O Hf Hf O O O Hf O O O O O O O Hf O O Hf Hf Hf Hf O O Hf Hf O O O Hf Hf O O O O O O Hf O O Hf Hf O O O O Hf O O Hf O O O Hf O Hf O O Po La Po Po O Po Po O O O La O O O O O O O O Po O O", "tags": "01010001011101111101010101100000111011110001101110110101101000011001101012222211222222211221121212121111111222211221222111212212121221111122111111111111111111111111111", "positions_angstrom": [[0.085, 1.847, 6.451], [1.035, 8.158, 9.514], [5.733, 1.923, 9.114], [9.9, 3.436, 12.65], [9.48, 2.924, 5.82], [9.494, 8.159, 6.391], [8.336, 3.964, 6.447], [2.523, 9.955, 11.682], [6.788, 7.422, 6.162], [9.173, 4.063, 16.719], [6.944, 1.746, 10.156], [5.133, 8.651, 13.048], [6.843, 3.628, 5.872], [4.87, 7.509, 9.811], [5.74, 6.607, 10.904], [3.228, 2.488, 12.58], [7.625, 4.765, 12.95], [1.326, 9.702, 15.613], [8.656, 5.58, 6.343], [10.398, 3.373, 17.553], [0.212, 9.227, 6.742], [0.295, 3.766, 11.325], [4.4, 2.756, 8.719], [10.192, 7.319, 10.016], [8.275, 7.118, 6.823], [8.534, 7.6, 9.968], [3.043, 0.635, 10.704], [4.267, 8.167, 5.38], [3.259, 9.254, 6.13], [3.869, 7.798, 8.498], [1.657, 8.867, 6.019], [5.261, 3.991, 6.134], [3.87, 1.22, 14.887], [5.544, 5.022, 11.224], [1.683, 8.843, 10.847], [4.216, 2.88, 5.508], [5.18, 7.191, 12.32], [7.698, 9.978, 11.787], [2.947, 2.4, 14.154], [3.596, 3.154, 10.049], [1.594, 2.156, 5.902], [10.28, 0.24, 6.255], [2.362, 7.375, 8.926], [9.656, 6.046, 13.482], [3.802, 9.371, 12.495], [8.092, 7.309, 8.444], [8.403, 1.529, 9.472], [1.494, 0.104, 12.722], [7.11, 3.033, 11.086], [3.715, 9.208, 7.701], [6.39, 3.959, 12.184], [7.371, 6.754, 10.755], [5.203, 6.975, 6.059], [5.718, 3.194, 13.394], [8.313, 3.641, 8.028], [1.411, 6.253, 14.999], [9.109, 4.505, 13.547], [0.012, 2.103, 8.053], [8.361, 9.065, 10.601], [4.516, 6.73, 7.499], [3.172, 1.799, 6.179], [5.078, 5.465, 5.434], [3.427, 1.845, 7.79], [1.211, 2.491, 10.969], [9.83, 3.82, 10.025], [3.462, 0.288, 5.623], [4.916, 3.97, 7.746], [5.14, 8.225, 14.625], [6.645, 0.45, 11.037], [9.313, 2.744, 8.921], [2.783, 2.204, 11.077], [0.502, 9.185, 8.361], [10.318, 8.519, 13.866], [4.233, 4.304, 22.807], [1.756, 2.549, 24.565], [4.566, 6.054, 24.619], [9.815, 2.547, 24.619], [1.757, 6.052, 24.566], [7.804, 7.998, 15.764], [9.168, 6.206, 19.216], [3.123, 9.551, 23.092], [7.005, 9.553, 24.563], [5.71, 7.8, 24.193], [0.459, 4.296, 24.194], [4.233, 0.802, 22.808], [1.705, 7.802, 22.606], [0.458, 7.798, 24.193], [2.761, 7.808, 18.978], [7.976, 7.853, 18.977], [0.461, 0.797, 24.195], [8.374, 9.55, 23.092], [9.129, 4.008, 15.078], [0.315, 5.93, 20.371], [9.485, 0.798, 22.807], [4.124, 2.563, 19.301], [6.956, 7.798, 22.606], [8.349, 4.356, 19.323], [1.756, 9.549, 24.565], [0.324, 9.516, 20.71], [7.007, 6.053, 24.566], [2.705, 0.829, 19.023], [2.822, 9.541, 20.924], [6.691, 4.303, 20.504], [2.644, 4.306, 18.965], [2.856, 6.061, 20.929], [1.458, 7.799, 20.436], [1.492, 4.289, 20.57], [3.122, 6.053, 23.092], [5.708, 0.8, 24.194], [4.565, 9.55, 24.619], [7.003, 2.549, 24.564], [4.061, 9.535, 19.216], [9.338, 9.563, 19.274], [9.816, 6.048, 24.617], [1.705, 4.3, 22.609], [5.283, 4.285, 18.991], [8.372, 2.547, 23.093], [8.373, 6.048, 23.092], [4.563, 2.554, 24.62], [8.093, 9.577, 20.946], [5.535, 9.561, 20.726], [7.068, 0.722, 15.524], [9.483, 4.296, 22.808], [8.098, 2.385, 20.869], [3.123, 2.553, 23.092], [6.955, 0.8, 22.608], [0.27, 2.732, 20.37], [5.708, 4.302, 24.195], [9.148, 2.391, 18.973], [6.953, 4.302, 22.609], [8.09, 6.196, 20.986], [1.706, 0.803, 22.607], [9.484, 7.799, 22.805], [6.624, 7.826, 20.507], [9.122, 9.661, 17.117], [7.878, 0.664, 18.851], [6.64, 0.806, 20.502], [2.819, 2.567, 20.962], [4.234, 7.802, 22.805], [9.815, 9.548, 24.619], [1.347, 0.841, 20.467], [8.878, 0.186, 12.593], [4.119, 6.111, 19.156], [5.586, 6.061, 20.696], [7.966, 3.068, 17.189], [2.588, 0.604, 16.516], [10.339, 7.747, 16.247], [10.481, 0.099, 14.035], [6.71, 6.74, 14.576], [9.293, 5.668, 17.158], [7.086, 9.772, 16.816], [2.507, 4.376, 16.624], [5.226, 0.859, 18.959], [6.638, 9.206, 12.771], [0.019, 7.862, 18.759], [5.917, 2.912, 15.662], [5.569, 2.568, 20.802], [6.302, 5.296, 15.825], [1.141, 5.098, 11.671], [3.827, 2.794, 17.198], [10.441, 0.753, 18.946], [3.926, 9.751, 17.129], [5.259, 7.825, 18.905], [3.76, 5.819, 17.113], [1.03, 6.757, 13.1], [3.433, 3.848, 14.789], [1.45, 2.043, 14.668]]}, "structure_after_r2SCAN": {"cell_angstrom": [10.5, 10.5, 30.0], "elements": "Si Si O O O O Si Si O Si Si Si O O Si O O O O O Si Si Si O Si Si O O Si Si O Si O O O O O Si Si O O O O O O O O O O O Si O Si O O O Si O O O Si O O O O O O O O Si Si O O O O O O O O Hf Hf O Hf Hf O O Hf O O Hf Hf O O O Hf O O O O O O O Hf O O Hf Hf Hf Hf O O Hf Hf O O O Hf Hf O O O O O O Hf O O Hf Hf O O O O Hf O O Hf O O O Hf O Hf O O Po La Po Po O Po Po O O O La O O O O O O O O Po O O", "tags": "01010001011101111101010101100000111011110001101110110101101000011001101012222211222222211221121212121111111222211221222111212212121221111122111111111111111111111111111", "positions_angstrom": [[0.085, 1.847, 6.451], [1.035, 8.161, 9.511], [5.733, 1.923, 9.114], [9.753, 3.584, 12.654], [9.48, 2.924, 5.82], [9.494, 8.159, 6.391], [8.336, 3.964, 6.447], [2.499, 10.014, 11.657], [6.788, 7.422, 6.162], [8.898, 4.347, 16.727], [6.91, 1.749, 10.19], [5.12, 8.69, 12.975], [6.843, 3.628, 5.872], [4.884, 7.554, 9.795], [5.736, 6.628, 10.871], [3.181, 2.585, 12.594], [7.466, 4.884, 12.918], [0.999, 10.012, 15.755], [8.656, 5.58, 6.343], [10.089, 3.657, 17.599], [0.212, 9.227, 6.742], [0.213, 3.896, 11.358], [4.4, 2.756, 8.719], [10.197, 7.318, 10.011], [8.275, 7.118, 6.823], [8.542, 7.594, 9.964], [2.932, 0.735, 10.699], [4.267, 8.167, 5.38], [3.259, 9.254, 6.13], [3.869, 7.798, 8.498], [1.657, 8.867, 6.019], [5.261, 3.991, 6.134], [3.625, 1.48, 14.982], [5.48, 5.046, 11.136], [1.652, 8.899, 10.83], [4.216, 2.88, 5.508], [5.198, 7.21, 12.294], [7.682, 9.99, 11.757], [2.736, 2.602, 14.14], [3.566, 3.184, 10.03], [1.594, 2.156, 5.902], [10.28, 0.24, 6.255], [2.362, 7.375, 8.926], [9.461, 6.221, 13.384], [3.84, 9.429, 12.359], [8.092, 7.309, 8.444], [8.391, 1.576, 9.539], [1.547, 0.046, 12.829], [6.974, 2.976, 11.21], [3.715, 9.208, 7.701], [6.253, 4.026, 12.194], [7.367, 6.753, 10.74], [5.203, 6.975, 6.059], [5.53, 3.4, 13.451], [8.313, 3.641, 8.028], [1.12, 6.397, 15.114], [8.947, 4.669, 13.517], [0.012, 2.103, 8.053], [8.388, 9.053, 10.617], [4.516, 6.73, 7.499], [3.172, 1.799, 6.179], [5.078, 5.465, 5.434], [3.427, 1.845, 7.79], [1.15, 2.61, 11.066], [9.809, 3.859, 10.008], [3.462, 0.288, 5.623], [4.916, 3.97, 7.746], [5.032, 8.299, 14.56], [6.597, 0.389, 10.964], [9.313, 2.744, 8.921], [2.719, 2.302, 11.094], [0.502, 9.185, 8.361], [10.225, 8.665, 13.902], [3.786, 4.628, 22.837], [1.309, 2.873, 24.595], [4.118, 6.378, 24.649], [9.368, 2.871, 24.649], [1.31, 6.376, 24.595], [7.584, 8.221, 15.808], [8.739, 6.508, 19.226], [2.675, 9.875, 23.122], [6.558, 9.877, 24.593], [5.263, 8.124, 24.223], [0.012, 4.62, 24.224], [3.786, 1.126, 22.838], [1.258, 8.126, 22.636], [0.011, 8.122, 24.223], [2.342, 8.128, 19.008], [7.558, 8.166, 18.994], [0.014, 1.121, 24.224], [7.926, 9.874, 23.122], [8.95, 4.284, 15.082], [-0.114, 6.22, 20.365], [9.038, 1.122, 22.837], [3.719, 2.898, 19.35], [6.508, 8.121, 22.636], [7.913, 4.664, 19.304], [1.309, 9.873, 24.595], [-0.097, 9.821, 20.748], [6.56, 6.377, 24.596], [2.275, 1.143, 19.003], [2.39, 9.883, 20.942], [6.283, 4.624, 20.534], [2.252, 4.611, 18.985], [2.416, 6.379, 20.949], [1.034, 8.099, 20.468], [1.076, 4.596, 20.591], [2.675, 6.377, 23.122], [5.261, 1.124, 24.224], [4.117, 9.874, 24.648], [6.556, 2.873, 24.594], [3.664, 9.84, 19.272], [8.932, 9.872, 19.324], [9.369, 6.372, 24.646], [1.258, 4.624, 22.639], [4.884, 4.603, 19.023], [7.925, 2.871, 23.123], [7.926, 6.372, 23.121], [4.115, 2.878, 24.65], [7.664, 9.895, 20.973], [5.112, 9.872, 20.763], [6.734, 0.91, 15.574], [9.036, 4.62, 22.838], [7.675, 2.711, 20.876], [2.676, 2.877, 23.122], [6.508, 1.124, 22.637], [-0.151, 3.052, 20.394], [5.26, 4.626, 24.225], [8.746, 2.692, 19.0], [6.506, 4.626, 22.639], [7.658, 6.498, 20.994], [1.258, 1.127, 22.637], [9.037, 8.123, 22.834], [6.206, 8.135, 20.541], [8.785, 9.958, 17.163], [7.461, 0.962, 18.869], [6.222, 1.124, 20.536], [2.387, 2.869, 20.984], [3.787, 8.126, 22.835], [9.368, 9.872, 24.648], [0.939, 1.15, 20.497], [8.821, 0.29, 12.528], [3.704, 6.418, 19.192], [5.149, 6.377, 20.728], [7.674, 3.346, 17.144], [2.307, 0.937, 16.6], [10.101, 8.074, 16.336], [10.424, 0.275, 13.977], [6.598, 6.874, 14.644], [8.975, 5.953, 17.166], [6.774, 9.957, 16.842], [2.203, 4.663, 16.6], [4.805, 1.18, 19.015], [6.646, 9.22, 12.769], [-0.39, 8.164, 18.802], [5.631, 3.102, 15.707], [5.147, 2.897, 20.844], [6.013, 5.526, 15.886], [1.026, 5.237, 11.746], [3.492, 3.063, 17.231], [10.028, 1.062, 18.999], [3.595, 10.058, 17.178], [4.849, 8.138, 18.937], [3.377, 6.139, 17.128], [0.844, 6.905, 13.203], [3.114, 4.085, 14.774], [1.206, 2.213, 14.514]]}, "run_times": ["melt and quench of 2 cells with the learned potential PET-MAD, 64 runs (167 atoms): 2,121 to 5,614 s each on 4 vCPUs (AMD EPYC, Intel Xeon).", "r²SCAN relaxation, 128 runs (167 atoms): 525 to 2,650 s each on 16 vCPUs (AMD EPYC, Intel Xeon).", "HSE06 single point, 4 runs (167 atoms): 605 to 1,013 s each on 16 vCPUs (AMD EPYC)."]}